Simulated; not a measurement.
{"series": "Responses to fields and strains: Al0.75Sc0.25N with n Mg on cation sites and n Si on cation sites, in a cell of 48 formula units, stress-free", "what_changes": "the number n", "about": "These values are gathered from the members' own records, and the series may have further members that aren't given here. A pair of members is compared in the methods that have both. The methods disagree on it if two put it in opposite orders, each by more than any stated margin, and it's otherwise too close to tell if one is within that margin. Signs are counted likewise. A percentage is null where the mean size is within the margin. Agreement between methods doesn't show that they're right.", "quantities": [{"quantity": "the wurtzite phase's static permittivity along c", "methods_and_checks": ["DFT, for one domain at 0 K, from structures that the learned potential PET-MAD proposed. Each functional has its own relaxations. Against measurements, the static permittivity of stress-free cells in r²SCAN+rVV10 had errors of −35 to +15% (9 values) in AlN and its alloys."], "members": [{"member": "n = 0 (Al36Sc12N48)", "r²SCAN+rVV10": 11.97, "r²SCAN": 11.98, "PBEsol": 12.8, "LDA": 12.58, "HSE06": 11.86}, {"member": "n = 1 (Al34Sc12SiMgN48)", "r²SCAN+rVV10": 11.92, "r²SCAN": 11.94, "PBEsol": 12.75, "LDA": 12.52, "HSE06": 11.8}, {"member": "n = 2 (Al32Sc12Si2Mg2N48)", "r²SCAN+rVV10": 12.17, "r²SCAN": 12.18, "PBEsol": 13.01, "LDA": 12.79, "HSE06": 12.05}, {"member": "n = 4 (Al28Sc12Si4Mg4N48)", "r²SCAN+rVV10": 12.6, "r²SCAN": 12.63, "PBEsol": 13.5, "LDA": 13.26, "HSE06": 12.49}], "agreement": {"margin": 0.05, "all methods": {"on_each_member's_sign": {"agree": 4, "disagree": 0}, "on_each_pair's_order": {"agree": 5, "disagree": 0, "too_close_to_tell": 1}}, "r²SCAN against r²SCAN+rVV10": {"on_each_member's_sign": {"agree": 4, "disagree": 0}, "on_each_pair's_order": {"agree": 5, "disagree": 0, "too_close_to_tell": 1}, "mean_difference": 0.0175, "mean_absolute_difference_as_percent_of_the_mean_size": 0.1, "mean_absolute_difference_in_changes_between_members_as_percent_of_their_mean_size": 3.1}, "PBEsol against r²SCAN+rVV10": {"on_each_member's_sign": {"agree": 4, "disagree": 0}, "on_each_pair's_order": {"agree": 5, "disagree": 0, "too_close_to_tell": 1}, "mean_difference": 0.85, "mean_absolute_difference_as_percent_of_the_mean_size": 7.0, "mean_absolute_difference_in_changes_between_members_as_percent_of_their_mean_size": 9.8}, "LDA against r²SCAN+rVV10": {"on_each_member's_sign": {"agree": 4, "disagree": 0}, "on_each_pair's_order": {"agree": 5, "disagree": 0, "too_close_to_tell": 1}, "mean_difference": 0.622, "mean_absolute_difference_as_percent_of_the_mean_size": 5.1, "mean_absolute_difference_in_changes_between_members_as_percent_of_their_mean_size": 8.5}, "HSE06 against r²SCAN+rVV10": {"on_each_member's_sign": {"agree": 4, "disagree": 0}, "on_each_pair's_order": {"agree": 5, "disagree": 0, "too_close_to_tell": 1}, "mean_difference": -0.115, "mean_absolute_difference_as_percent_of_the_mean_size": 0.9, "mean_absolute_difference_in_changes_between_members_as_percent_of_their_mean_size": 1.8}}}, {"quantity": "the wurtzite phase's e33, in C/m²", "methods_and_checks": ["DFT, for one domain at 0 K, from structures that the learned potential PET-MAD proposed. Each functional has its own relaxations. Against measurements, the constants e of stress-free cells in r²SCAN+rVV10 had errors of −13 to +24% (14 values) in AlN and its alloys."], "members": [{"member": "n = 0 (Al36Sc12N48)", "r²SCAN+rVV10": 2.25, "r²SCAN": 2.17, "PBEsol": 2.36, "LDA": 2.49, "HSE06": 2.27}, {"member": "n = 1 (Al34Sc12SiMgN48)", "r²SCAN+rVV10": 2.17, "r²SCAN": 2.1, "PBEsol": 2.28, "LDA": 2.41, "HSE06": 2.19}, {"member": "n = 2 (Al32Sc12Si2Mg2N48)", "r²SCAN+rVV10": 2.26, "r²SCAN": 2.18, "PBEsol": 2.37, "LDA": 2.5, "HSE06": 2.26}, {"member": "n = 4 (Al28Sc12Si4Mg4N48)", "r²SCAN+rVV10": 2.27, "r²SCAN": 2.19, "PBEsol": 2.39, "LDA": 2.52, "HSE06": 2.27}], "agreement": {"margin": 0.015, "all methods": {"on_each_member's_sign": {"agree": 4, "disagree": 0}, "on_each_pair's_order": {"agree": 3, "disagree": 0, "too_close_to_tell": 3}}, "r²SCAN against r²SCAN+rVV10": {"on_each_member's_sign": {"agree": 4, "disagree": 0}, "on_each_pair's_order": {"agree": 4, "disagree": 0, "too_close_to_tell": 2}, "mean_difference": -0.0775, "mean_absolute_difference_as_percent_of_the_mean_size": 3.5, "mean_absolute_difference_in_changes_between_members_as_percent_of_their_mean_size": 9.7}, "PBEsol against r²SCAN+rVV10": {"on_each_member's_sign": {"agree": 4, "disagree": 0}, "on_each_pair's_order": {"agree": 4, "disagree": 0, "too_close_to_tell": 2}, "mean_difference": 0.113, "mean_absolute_difference_as_percent_of_the_mean_size": 5.0, "mean_absolute_difference_in_changes_between_members_as_percent_of_their_mean_size": 9.7}, "LDA against r²SCAN+rVV10": {"on_each_member's_sign": {"agree": 4, "disagree": 0}, "on_each_pair's_order": {"agree": 4, "disagree": 0, "too_close_to_tell": 2}, "mean_difference": 0.243, "mean_absolute_difference_as_percent_of_the_mean_size": 10.8, "mean_absolute_difference_in_changes_between_members_as_percent_of_their_mean_size": 9.7}, "HSE06 against r²SCAN+rVV10": {"on_each_member's_sign": {"agree": 4, "disagree": 0}, "on_each_pair's_order": {"agree": 3, "disagree": 0, "too_close_to_tell": 3}, "mean_difference": 0.01, "mean_absolute_difference_as_percent_of_the_mean_size": 0.4, "mean_absolute_difference_in_changes_between_members_as_percent_of_their_mean_size": 25.8}}}, {"quantity": "the wurtzite phase's d33 with its plane clamped, in pm/V", "methods_and_checks": ["DFT, for one domain at 0 K, from structures that the learned potential PET-MAD proposed. Each functional has its own relaxations. Against measurements, the constants d of stress-free cells in r²SCAN+rVV10 had errors of −22 to +28% (9 values) in AlN and its alloys."], "members": [{"member": "n = 0 (Al36Sc12N48)", "r²SCAN+rVV10": 9.06, "r²SCAN": 8.66, "PBEsol": 10.55, "LDA": 10.84, "HSE06": 9.2}, {"member": "n = 1 (Al34Sc12SiMgN48)", "r²SCAN+rVV10": 8.64, "r²SCAN": 8.27, "PBEsol": 10.05, "LDA": 10.3, "HSE06": 8.75}, {"member": "n = 2 (Al32Sc12Si2Mg2N48)", "r²SCAN+rVV10": 9.26, "r²SCAN": 8.86, "PBEsol": 10.78, "LDA": 11.09, "HSE06": 9.36}, {"member": "n = 4 (Al28Sc12Si4Mg4N48)", "r²SCAN+rVV10": 9.53, "r²SCAN": 9.13, "PBEsol": 11.18, "LDA": 11.49, "HSE06": 9.59}], "agreement": {"margin": 0.05, "all methods": {"on_each_member's_sign": {"agree": 4, "disagree": 0}, "on_each_pair's_order": {"agree": 6, "disagree": 0}}, "r²SCAN against r²SCAN+rVV10": {"on_each_member's_sign": {"agree": 4, "disagree": 0}, "on_each_pair's_order": {"agree": 6, "disagree": 0}, "mean_difference": -0.393, "mean_absolute_difference_as_percent_of_the_mean_size": 4.3, "mean_absolute_difference_in_changes_between_members_as_percent_of_their_mean_size": 3.1}, "PBEsol against r²SCAN+rVV10": {"on_each_member's_sign": {"agree": 4, "disagree": 0}, "on_each_pair's_order": {"agree": 6, "disagree": 0}, "mean_difference": 1.52, "mean_absolute_difference_as_percent_of_the_mean_size": 16.6, "mean_absolute_difference_in_changes_between_members_as_percent_of_their_mean_size": 26.1}, "LDA against r²SCAN+rVV10": {"on_each_member's_sign": {"agree": 4, "disagree": 0}, "on_each_pair's_order": {"agree": 6, "disagree": 0}, "mean_difference": 1.81, "mean_absolute_difference_as_percent_of_the_mean_size": 19.8, "mean_absolute_difference_in_changes_between_members_as_percent_of_their_mean_size": 33.1}, "HSE06 against r²SCAN+rVV10": {"on_each_member's_sign": {"agree": 4, "disagree": 0}, "on_each_pair's_order": {"agree": 6, "disagree": 0}, "mean_difference": 0.102, "mean_absolute_difference_as_percent_of_the_mean_size": 1.1, "mean_absolute_difference_in_changes_between_members_as_percent_of_their_mean_size": 8.7}}}, {"quantity": "the wurtzite phase's thickness coupling kt², in %", "methods_and_checks": ["DFT, for one domain at 0 K, from structures that the learned potential PET-MAD proposed. Each functional has its own relaxations. Against measurements, the coupling of stress-free cells in r²SCAN+rVV10 had errors of −4 to +94% (7 values) in AlN and its alloys."], "members": [{"member": "n = 0 (Al36Sc12N48)", "r²SCAN+rVV10": 16.1, "r²SCAN": 15.0, "PBEsol": 18.0, "LDA": 19.5, "HSE06": 16.6}, {"member": "n = 1 (Al34Sc12SiMgN48)", "r²SCAN+rVV10": 15.1, "r²SCAN": 14.1, "PBEsol": 16.9, "LDA": 18.3, "HSE06": 15.5}, {"member": "n = 2 (Al32Sc12Si2Mg2N48)", "r²SCAN+rVV10": 16.2, "r²SCAN": 15.2, "PBEsol": 18.2, "LDA": 19.7, "HSE06": 16.6}, {"member": "n = 4 (Al28Sc12Si4Mg4N48)", "r²SCAN+rVV10": 16.2, "r²SCAN": 15.1, "PBEsol": 18.3, "LDA": 19.8, "HSE06": 16.4}], "agreement": {"margin": 0.15, "all methods": {"on_each_member's_sign": {"agree": 4, "disagree": 0}, "on_each_pair's_order": {"agree": 3, "disagree": 1, "too_close_to_tell": 2}}, "r²SCAN against r²SCAN+rVV10": {"on_each_member's_sign": {"agree": 4, "disagree": 0}, "on_each_pair's_order": {"agree": 3, "disagree": 0, "too_close_to_tell": 3}, "mean_difference": -1.05, "mean_absolute_difference_as_percent_of_the_mean_size": 6.6, "mean_absolute_difference_in_changes_between_members_as_percent_of_their_mean_size": 11.8}, "PBEsol against r²SCAN+rVV10": {"on_each_member's_sign": {"agree": 4, "disagree": 0}, "on_each_pair's_order": {"agree": 3, "disagree": 0, "too_close_to_tell": 3}, "mean_difference": 1.95, "mean_absolute_difference_as_percent_of_the_mean_size": 12.3, "mean_absolute_difference_in_changes_between_members_as_percent_of_their_mean_size": 29.4}, "LDA against r²SCAN+rVV10": {"on_each_member's_sign": {"agree": 4, "disagree": 0}, "on_each_pair's_order": {"agree": 3, "disagree": 0, "too_close_to_tell": 3}, "mean_difference": 3.43, "mean_absolute_difference_as_percent_of_the_mean_size": 21.5, "mean_absolute_difference_in_changes_between_members_as_percent_of_their_mean_size": 38.2}, "HSE06 against r²SCAN+rVV10": {"on_each_member's_sign": {"agree": 4, "disagree": 0}, "on_each_pair's_order": {"agree": 3, "disagree": 0, "too_close_to_tell": 3}, "mean_difference": 0.375, "mean_absolute_difference_as_percent_of_the_mean_size": 2.4, "mean_absolute_difference_in_changes_between_members_as_percent_of_their_mean_size": 26.5}}}, {"quantity": "the wurtzite phase's C33, in GPa", "methods_and_checks": ["DFT, for one domain at 0 K, from structures that the learned potential PET-MAD proposed. Each functional has its own relaxations. Against measurements, the stiffness of stress-free cells in r²SCAN+rVV10 had errors of −16 to +14% (19 values) in AlN and its alloys."], "members": [{"member": "n = 0 (Al36Sc12N48)", "r²SCAN+rVV10": 248.0, "r²SCAN": 251.0, "PBEsol": 224.0, "LDA": 230.0, "HSE06": 246.0}, {"member": "n = 1 (Al34Sc12SiMgN48)", "r²SCAN+rVV10": 252.0, "r²SCAN": 254.0, "PBEsol": 227.0, "LDA": 234.0, "HSE06": 250.0}, {"member": "n = 2 (Al32Sc12Si2Mg2N48)", "r²SCAN+rVV10": 244.0, "r²SCAN": 246.0, "PBEsol": 220.0, "LDA": 225.0, "HSE06": 242.0}, {"member": "n = 4 (Al28Sc12Si4Mg4N48)", "r²SCAN+rVV10": 238.0, "r²SCAN": 240.0, "PBEsol": 214.0, "LDA": 220.0, "HSE06": 237.0}], "agreement": {"margin": 1.5, "all methods": {"on_each_member's_sign": {"agree": 4, "disagree": 0}, "on_each_pair's_order": {"agree": 6, "disagree": 0}}, "r²SCAN against r²SCAN+rVV10": {"on_each_member's_sign": {"agree": 4, "disagree": 0}, "on_each_pair's_order": {"agree": 6, "disagree": 0}, "mean_difference": 2.25, "mean_absolute_difference_as_percent_of_the_mean_size": 0.9, "mean_absolute_difference_in_changes_between_members_as_percent_of_their_mean_size": 6.5}, "PBEsol against r²SCAN+rVV10": {"on_each_member's_sign": {"agree": 4, "disagree": 0}, "on_each_pair's_order": {"agree": 6, "disagree": 0}, "mean_difference": -24.2, "mean_absolute_difference_as_percent_of_the_mean_size": 9.9, "mean_absolute_difference_in_changes_between_members_as_percent_of_their_mean_size": 6.5}, "LDA against r²SCAN+rVV10": {"on_each_member's_sign": {"agree": 4, "disagree": 0}, "on_each_pair's_order": {"agree": 6, "disagree": 0}, "mean_difference": -18.2, "mean_absolute_difference_as_percent_of_the_mean_size": 7.4, "mean_absolute_difference_in_changes_between_members_as_percent_of_their_mean_size": 6.5}, "HSE06 against r²SCAN+rVV10": {"on_each_member's_sign": {"agree": 4, "disagree": 0}, "on_each_pair's_order": {"agree": 6, "disagree": 0}, "mean_difference": -1.75, "mean_absolute_difference_as_percent_of_the_mean_size": 0.7, "mean_absolute_difference_in_changes_between_members_as_percent_of_their_mean_size": 6.5}}}]}